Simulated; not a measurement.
{"formula": "Pd2Cu2Ag3", "space_group": "Cmmm", "property": "relaxed structure and formation energy", "method": {"name": "r²SCAN", "program": "dft", "known_error": "On alloys and other crystals with few anions or none in our tests, it missed measured formation enthalpies by 0.05 eV per atom and volumes by 1.5% on average. Its competing phases and elements may have used any of our builds. Put on one zero, their energies agreed within 0.13 meV per atom in nine of ten, but about one magnetic run in fifty ended in another state."}, "notes": ["A learned potential took the relaxation's first steps, and DFT finished it. No distortion of lower symmetry was looked for, except any that an order of spins or orbitals brings, so the crystal may be unstable against one.", "The hull is built from a list of measured and predicted phases of these elements, in the same method. Most of those were relaxed by a learned potential and then loosely by DFT, which in a few left the potential's cell as it was.", "In our tests the cohesive energies of 22 transition metals missed by 0.4 eV per atom on average, and a compound carries its elements' errors in proportion.", "The states at the Fermi level are averaged over about 0.1 eV.", "A label such as Ag1 counts that element's sites, in the structure's order.", "The formation energy is relative to fcc Pd (ferromagnetic in r²SCAN, unlike the real metal; the moments lower that metal by about 10 meV per Pd atom), fcc Cu and fcc Ag.", "Our list of phases has no other structure of this formula, so none was compared."], "values": {"formation_energy_eV_per_atom": -0.039, "energy_above_hull_meV_per_atom": 52, "cohesive_energy_eV_per_atom": 3.55, "band_gap_eV": 0.0, "states_at_fermi_level_per_eV_per_atom": 0.3, "unenhanced_sommerfeld_coefficient_mJ_per_K2_per_mol_of_atoms": 0.7, "density_g_per_cm3": 10.5, "volume_Å3_per_atom": 14.99, "magnetic_order": "none", "dimensions_of_bonding": 3, "is_polar": false, "nearest_neighbours_Å": {"Cu–Cu": 2.39, "Cu–Ag": 2.56, "Pd–Cu": 2.68, "Ag–Ag": 2.78}, "neighbours": {"Pd": "6 Cu at 2.68 Å, 2 Pd at 2.78 Å and 5 Ag (4 at 2.90 and 1 at 2.96 Å)", "Cu": "4 Cu (2 at 2.39 and 2 at 2.78 Å), 1 Ag at 2.56 Å and 6 Pd at 2.68 Å", "Ag1": "10 Ag (2 at 2.78 and 8 at 2.86 Å) and 2 Pd at 2.96 Å [cuboctahedron]", "Ag2": "1 Cu at 2.56 Å, 7 Ag (2 at 2.78, 4 at 2.86 and 1 at 2.90 Å) and 4 Pd at 2.90 Å [cuboctahedron]"}, "lowest_mixture_of_other_formulas": [{"formula": "PdAg3", "space_group": "P4/mmm", "share_of_atoms": 0.571, "formation_energy_eV_per_atom": -0.075, "structure_is_by_analogy": true}, {"formula": "PdCu3", "space_group": "P4/mmm", "share_of_atoms": 0.229, "formation_energy_eV_per_atom": -0.102, "structure_is_from": "the Materials Project"}, {"formula": "Pd3Cu4", "space_group": "R-3", "share_of_atoms": 0.2, "formation_energy_eV_per_atom": -0.121, "structure_is_from": "Alexandria"}], "energy_above_that_mixture_meV_per_atom": 52}, "structure": {"cell": {"a": 4.075, "b": 18.539, "c": 2.777}, "sites": [["Pd", "4i", 0, 0.1599, 0], ["Cu", "4j", 0, 0.2837, 0.5], ["Ag", "2a", 0, 0, 0], ["Ag", "4j", 0, 0.4219, 0.5]], "relaxed_in": "r²SCAN", "before_relaxation": {"source": "a calculated one from the Alexandria database", "space_group": "Cmmm", "cell": {"a": 4.13, "b": 18.732, "c": 2.824}, "sites": [["Pd", "4i", 0, 0.1599, 0], ["Cu", "4j", 0, 0.2839, 0.5], ["Ag", "2a", 0, 0, 0], ["Ag", "4j", 0, 0.4221, 0.5]]}}, "notes_on_the_results": {"notes": ["No lower state came from starting with parallel spins."]}, "run_times": {"relaxation_and_ground_state": ["The learned potential PET-MAD, first guess at the structure, which DFT may not use (7 atoms): 10 s on 4 vCPUs (AMD EPYC).", "r²SCAN single point, 5 runs (7 atoms): from 9 s (308 k-points, light settings) to 19 s (832 k-points) on 4 vCPUs, summing to 70 s.", "r²SCAN relaxation, 2 runs (7 atoms): 7 s (378 k-points, 5 steps) and 10 s (832 k-points, 4 steps) on 16 vCPUs (AMD EPYC).", "r²SCAN single point with band energies (7 atoms, 480 k-points, bands at 356 k-points): 12 s on 16 vCPUs (AMD EPYC).", "Together these used 13 vCPU-minutes."]}}